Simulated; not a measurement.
{"material": "amorphous Ti₁O₁.₂₂N₀.₅₂ on 4H-SiC", "family": "amorphous insulators on GaN and silicon carbide", "design": {"channel": "4H-SiC", "host": "Ti", "guest": null, "share": 0.1, "nitrogen": 0.3}, "what": "one cell of amorphous Ti₁O₁.₂₂N₀.₅₂", "formula": "Ti39N20O48", "method": "Quenched from the melt with the learned potential PET-MAD, which also gave the vibrations, and relaxed with its cell in r²SCAN (our DFT code). The gap with vibrations is from one snapshot, so its difference from the gap at rest is noisy. A gap is at Γ. It passes over one filled level for every 20 anions, and up to as many empty ones that are spread over fewer than ten atoms. Our DFT code is version 0.2.0, and VASP is version 6.6.1, in our patched build r10. PET-MAD gives forces in two ways, as the gradient of its energy and by a quicker direct prediction, which needn't agree with it. This cell was quenched with the gradient, and the glasses in the method's own check against measurements with the direct forces. The optical permittivity is from r²SCAN in VASP.", "check_against_measurements": {"summary": "Barriers for holes were compared with 18 photoemission values from three groups, mostly of simple oxides on GaN. A change of insulator within one group's values was 0.63 eV off, against 1.03 eV for predicting no change, but among the metal oxides alone it was hardly better than predicting no change. Barriers for electrons failed the same check (1.6 eV off, no better than no change), and oxynitrides, the interface's own dipole and the other properties are unchecked.", "properties": {"barrier for holes": {"bar": "missed, with an error in a change of 0.63 eV, where 0.5 was allowed and predicting no change gives 1.03", "least_change_taken_as_resolved": "0.65 eV"}}, "failed": {"barrier for electrons": "an error in a change of 1.63 eV, against a bar of 0.50 and 1.60 for predicting no change"}}, "known_limit": "Against 12 measured cases on GaN and SiC, ten of this method's conduction edges were within about 0.8 eV, as often high as low. MgO's was about 3 eV too low, and that of an oxide of Al and Ti 1.5 eV too high. So a change in the barrier for electrons between insulators was no better than predicting none.", "caveats": ["By our own rule, a cell is partly crystallised if its cations' strongest Bragg peak is over half a perfect crystal's. Glassy ones have 0.15 to 0.4 of it, and some lie between.", "The hybrid's gaps of these glasses can miss those of real films by about 2 eV either way. Silica's is 9.9 eV against a measured 8.9 (Afanas'ev and Stesmans, 2000), and MgO's barriers on GaN are 2.3 eV for holes and 0.1 for electrons, against a measured 1.2 and 2.8 (Supardan and colleagues, 2019)."], "quench_ps": 14.4, "partly_crystallised": false, "density_g_cm3": 3.605, "optical_permittivity_zz": 6.054, "gap_ev": {"r2scan": 2.403, "hse06": 3.323, "dielectric_dependent_pbe0": 3.386, "dielectric_dependent_pbe0_with_vibrations": 2.992}, "cations": {"Ti": {"anions_around": 5.282, "median_bond_angstrom": 1.94}}, "largest_force_left_ev_angstrom": 0.063, "structure_from_learned_potential": {"lattice_angstrom": [[10.994, 0.0, 0.0], [0.0, 10.994, 0.0], [0.0, 0.0, 10.994]], "sites_fractional": [["Ti", 0.6201, 0.0095, 0.1976], ["O", 0.2225, 0.101, 0.3613], ["O", 0.1614, 0.575, 0.0573], ["Ti", 0.0556, 0.6888, 0.9782], ["Ti", 0.6528, 0.1409, 0.8658], ["O", 0.865, 0.6838, 0.9297], ["N", 0.9976, 0.8113, 0.6072], ["Ti", 0.8547, 0.2784, 0.4709], ["O", 0.8851, 0.7934, 0.3395], ["O", 0.7398, 0.3467, 0.1836], ["O", 0.8413, 0.8958, 0.7528], ["O", 0.3813, 0.7504, 0.2738], ["O", 0.2643, 0.361, 0.9414], ["N", 0.2, 0.6683, 0.5688], ["Ti", 0.9276, 0.7367, 0.7393], ["Ti", 0.7357, 0.4889, 0.2718], ["Ti", 0.2873, 0.6735, 0.4122], ["O", 0.8647, 0.3493, 0.6221], ["Ti", 0.9581, 0.4295, 0.7669], ["Ti", 0.4068, 0.4367, 0.3708], ["O", 0.8007, 0.4583, 0.825], ["Ti", 0.7895, 0.5137, 0.5732], ["Ti", 0.8957, 0.9506, 0.1556], ["Ti", 0.466, 0.8944, 0.4725], ["O", 0.6012, 0.2344, 0.6655], ["O", 0.3807, 0.4017, 0.715], ["O", 0.5529, 0.5208, 0.8539], ["Ti", 0.9631, 0.1278, 0.8875], ["N", 0.5298, 0.8075, 0.6135], ["O", 0.6312, 0.7798, 0.8728], ["N", 0.2938, 0.8561, 0.4527], ["N", 0.6275, 0.0658, 0.016], ["Ti", 0.3936, 0.2612, 0.9632], ["Ti", 0.9178, 0.9602, 0.6063], ["O", 0.0273, 0.5201, 0.8973], ["Ti", 0.1755, 0.8419, 0.5841], ["O", 0.1495, 0.7535, 0.2854], ["N", 0.5148, 0.1362, 0.2605], ["N", 0.684, 0.5743, 0.0391], ["Ti", 0.0932, 0.1444, 0.4676], ["Ti", 0.5616, 0.9153, 0.9508], ["O", 0.3496, 0.1428, 0.7828], ["Ti", 0.1903, 0.0724, 0.7558], ["Ti", 0.5549, 0.6341, 0.566], ["Ti", 0.2631, 0.3402, 0.6156], ["Ti", 0.4309, 0.0079, 0.7145], ["O", 0.0145, 0.0604, 0.7372], ["Ti", 0.2655, 0.9537, 0.0152], ["N", 0.4691, 0.0473, 0.549], ["N", 0.4814, 0.3532, 0.0757], ["Ti", 0.542, 0.3861, 0.7326], ["Ti", 0.3412, 0.1453, 0.234], ["Ti", 0.8007, 0.692, 0.0966], ["O", 0.0402, 0.5599, 0.3934], ["Ti", 0.73, 0.8047, 0.406], ["O", 0.7027, 0.2156, 0.44], ["N", 0.2642, 0.9375, 0.6994], ["O", 0.0244, 0.287, 0.892], ["O", 0.764, 0.9056, 0.5396], ["O", 0.8842, 0.5752, 0.2018], ["N", 0.4326, 0.5942, 0.4618], ["N", 0.8102, 0.4442, 0.4175], ["N", 0.6239, 0.4856, 0.6221], ["N", 0.3024, 0.3064, 0.2774], ["N", 0.5955, 0.9959, 0.785], ["O", 0.2063, 0.7984, 0.0362], ["N", 0.5604, 0.4362, 0.299], ["O", 0.2218, 0.427, 0.4812], ["O", 0.7788, 0.0401, 0.2379], ["Ti", 0.1756, 0.9316, 0.3196], ["N", 0.4354, 0.6422, 0.0827], ["O", 0.679, 0.6706, 0.2522], ["Ti", 0.2812, 0.6617, 0.1507], ["O", 0.705, 0.6573, 0.4834], ["O", 0.1572, 0.0435, 0.9234], ["O", 0.3383, 0.1376, 0.0585], ["O", 0.425, 0.3094, 0.4979], ["O", 0.087, 0.9684, 0.4853], ["O", 0.0702, 0.7564, 0.8335], ["O", 0.9738, 0.7649, 0.1153], ["O", 0.2791, 0.9716, 0.1895], ["O", 0.5446, 0.2718, 0.8735], ["O", 0.751, 0.6819, 0.7102], ["O", 0.5159, 0.8841, 0.1151], ["O", 0.124, 0.4119, 0.6832], ["Ti", 0.0949, 0.5422, 0.5564], ["Ti", 0.7178, 0.5946, 0.8682], ["O", 0.8133, 0.1704, 0.8433], ["N", 0.9486, 0.5687, 0.6568], ["O", 0.9297, 0.0383, 0.0232], ["N", 0.5884, 0.8796, 0.341], ["Ti", 0.5265, 0.5145, 0.0227], ["O", 0.033, 0.9753, 0.2474], ["Ti", 0.9922, 0.681, 0.2859], ["Ti", 0.5527, 0.1978, 0.5143], ["Ti", 0.5287, 0.7425, 0.2038], ["Ti", 0.1163, 0.4062, 0.9946], ["N", 0.271, 0.5402, 0.282], ["O", 0.0318, 0.2849, 0.3956], ["O", 0.0862, 0.3665, 0.1496], ["O", 0.9268, 0.1205, 0.5176], ["Ti", 0.6726, 0.8459, 0.7159], ["O", 0.7535, 0.8507, 0.1069], ["O", 0.185, 0.1863, 0.6056], ["Ti", 0.582, 0.2969, 0.2028], ["Ti", 0.1621, 0.3959, 0.2976], ["O", 0.3968, 0.9296, 0.9114]]}, "structure_after_r2scan": {"lattice_angstrom": [[10.898, 0.03, -0.074], [0.03, 10.876, -0.027], [-0.074, -0.027, 11.328]], "sites_fractional": [["Ti", 0.6227, 0.0017, 0.1971], ["O", 0.2273, 0.1004, 0.3564], ["O", 0.1481, 0.5757, 0.0665], ["Ti", 0.0522, 0.6941, 0.9822], ["Ti", 0.6493, 0.1365, 0.8735], ["O", 0.8647, 0.6817, 0.9381], ["N", 0.9992, 0.8338, 0.6177], ["Ti", 0.86, 0.2795, 0.4736], ["O", 0.8849, 0.7886, 0.3475], ["O", 0.7455, 0.3443, 0.1951], ["O", 0.8342, 0.9022, 0.7586], ["O", 0.3774, 0.748, 0.2685], ["O", 0.2712, 0.3735, 0.9478], ["N", 0.1949, 0.6717, 0.5567], ["Ti", 0.9323, 0.7445, 0.7401], ["Ti", 0.7363, 0.4859, 0.2831], ["Ti", 0.2885, 0.6713, 0.4076], ["O", 0.8694, 0.3511, 0.6219], ["Ti", 0.9702, 0.4375, 0.7633], ["Ti", 0.4041, 0.4296, 0.3691], ["O", 0.8078, 0.4633, 0.8174], ["Ti", 0.791, 0.5126, 0.5817], ["Ti", 0.896, 0.9493, 0.1508], ["Ti", 0.4708, 0.8979, 0.4705], ["O", 0.6002, 0.2369, 0.665], ["O", 0.379, 0.4056, 0.7093], ["O", 0.5548, 0.52, 0.8515], ["Ti", 0.9639, 0.1302, 0.8916], ["N", 0.53, 0.809, 0.61], ["O", 0.625, 0.7777, 0.8718], ["N", 0.3023, 0.8537, 0.4464], ["N", 0.6233, 0.0614, 0.0166], ["Ti", 0.3972, 0.2646, 0.9707], ["Ti", 0.9074, 0.9735, 0.6219], ["O", 0.0386, 0.5245, 0.8901], ["Ti", 0.1799, 0.8473, 0.5734], ["O", 0.1477, 0.7531, 0.2859], ["N", 0.5163, 0.1317, 0.2531], ["N", 0.6838, 0.5725, 0.0334], ["Ti", 0.0978, 0.1383, 0.4624], ["Ti", 0.5525, 0.9109, 0.953], ["O", 0.3439, 0.1447, 0.7749], ["Ti", 0.1889, 0.0721, 0.7553], ["Ti", 0.5533, 0.6349, 0.5619], ["Ti", 0.2662, 0.3373, 0.6082], ["Ti", 0.4308, 0.0149, 0.7028], ["O", 0.01, 0.0738, 0.7407], ["Ti", 0.2585, 0.9563, 0.018], ["N", 0.4718, 0.0522, 0.5458], ["N", 0.4935, 0.3537, 0.0753], ["Ti", 0.5404, 0.3881, 0.733], ["Ti", 0.3421, 0.1435, 0.2299], ["Ti", 0.7984, 0.6858, 0.1012], ["O", 0.0415, 0.5545, 0.3886], ["Ti", 0.7333, 0.8095, 0.4181], ["O", 0.7084, 0.2117, 0.4455], ["N", 0.2649, 0.9375, 0.6938], ["O", 0.0283, 0.2895, 0.8959], ["O", 0.7582, 0.9113, 0.5465], ["O", 0.8813, 0.5715, 0.2061], ["N", 0.4334, 0.5917, 0.4573], ["N", 0.8103, 0.4457, 0.4274], ["N", 0.6226, 0.4878, 0.6249], ["N", 0.303, 0.3058, 0.2767], ["N", 0.5863, 0.9953, 0.7889], ["O", 0.1987, 0.7975, 0.0392], ["N", 0.5616, 0.424, 0.3079], ["O", 0.2231, 0.4265, 0.4785], ["O", 0.78, 0.0429, 0.2317], ["Ti", 0.1777, 0.9305, 0.3136], ["N", 0.4318, 0.6372, 0.0853], ["O", 0.6722, 0.6563, 0.2498], ["Ti", 0.2782, 0.66, 0.1521], ["O", 0.7058, 0.6581, 0.4872], ["O", 0.1542, 0.0432, 0.9177], ["O", 0.3318, 0.1424, 0.0588], ["O", 0.4235, 0.3094, 0.4981], ["O", 0.0961, 0.961, 0.4657], ["O", 0.0651, 0.7641, 0.8396], ["O", 0.9697, 0.7636, 0.1207], ["O", 0.2816, 0.9721, 0.1862], ["O", 0.5379, 0.2679, 0.8694], ["O", 0.7542, 0.6849, 0.7149], ["O", 0.5189, 0.8772, 0.1143], ["O", 0.1251, 0.41, 0.6753], ["Ti", 0.0941, 0.5405, 0.5484], ["Ti", 0.7222, 0.5967, 0.8663], ["O", 0.8103, 0.1712, 0.8506], ["N", 0.9544, 0.5762, 0.6549], ["O", 0.93, 0.0318, 0.0195], ["N", 0.5907, 0.8763, 0.3423], ["Ti", 0.5275, 0.5148, 0.0139], ["O", 0.0342, 0.9748, 0.2403], ["Ti", 0.9912, 0.6797, 0.2861], ["Ti", 0.5575, 0.2032, 0.5168], ["Ti", 0.5265, 0.7359, 0.203], ["Ti", 0.1176, 0.4074, 0.9958], ["N", 0.2683, 0.5378, 0.2809], ["O", 0.032, 0.2807, 0.3934], ["O", 0.0886, 0.3614, 0.1466], ["O", 0.9336, 0.1184, 0.5217], ["Ti", 0.6673, 0.8467, 0.7228], ["O", 0.7503, 0.8463, 0.1153], ["O", 0.1863, 0.1815, 0.598], ["Ti", 0.5872, 0.2929, 0.2052], ["Ti", 0.1571, 0.394, 0.2928], ["O", 0.3872, 0.9271, 0.922]]}, "run_times": ["r²SCAN and HSE06 on the channel's crystal in our DFT code (8 atoms): 8 s on 16 vCPUs (Intel Xeon).", "melt and quench of the insulator on the channel with PET-MAD, 10 runs (280 atoms): 668 to 1,707 s each on 16 vCPUs (AMD EPYC, Intel Xeon).", "r²SCAN relaxation of the stack in our DFT code, 10 runs (376 atoms): 231 to 382 s each on 16 vCPUs (AMD EPYC, Intel Xeon).", "melt, quench and vibrations of the glass with PET-MAD, on its energy's gradient, 6 runs (107 atoms): 3,206 to 3,387 s each on 4 vCPUs (AMD EPYC).", "r²SCAN relaxation of the glass in our DFT code, 6 runs (107 atoms): 161 to 536 s each on 16 vCPUs (AMD EPYC, Intel Xeon).", "levels of the glass in our DFT code, once with HSE06 and twice with dielectric-dependent PBE0, 6 runs (107 atoms): 303 to 820 s each on 16 vCPUs (AMD EPYC, Intel Xeon)."]}